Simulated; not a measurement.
{"formula": "NiAgZn6", "space_group": "P4/mmm", "property": "electric field gradients and quadrupole couplings", "method": {"name": "r²SCAN", "program": "our DFT code", "known_error": "In our tests on 74 crystals, 83 quadrupole couplings of various elements lay typically 10% from the measured ones, and within 25% four times in five, though small ones can be far off."}, "notes": ["The gradients are for atoms at rest. Vzz is the tensor's principal value of largest size. A coupling is the size of eQVzz/h, for the isotope's tabulated quadrupole moment Q (Stone, IAEA, INDC(NDS)-0833, 2021). A site's number counts its element's sites in the structure's order.", "The gradient at Ni is less sure than the known error says. In our repeats of gradients over 0.3 × 10²¹ V/m² that passed our other checks, our DFT code's and VASP's sizes differed by over a quarter at 17 of 48 sites of Ni and 12 of 44 of Ir, against 4% of all others."], "caution": "Some of these results are doubtful; see the notes after them.", "structure": {"cell": {"a": 3.786, "c": 7.625}, "sites": [["Ni", "1a", 0, 0, 0], ["Ag", "1b", 0, 0, 0.5], ["Zn", "1c", 0.5, 0.5, 0], ["Zn", "1d", 0.5, 0.5, 0.5], ["Zn", "4i", 0, 0.5, 0.2325]], "relaxed_in": "r²SCAN", "starting_structure": "a calculated one from the Alexandria database"}, "values": {"sites": {"Ni": {"Vzz_1e21_V_per_m2": -0.21, "asymmetry": 0.0, "isotope": "61Ni", "quadrupole_coupling_size_MHz": 0.84, "highest_NQR_line_MHz": 0.42}, "Ag": {"Vzz_1e21_V_per_m2": 0.79, "asymmetry": 0.0}, "Zn1": {"Vzz_1e21_V_per_m2": 2.27, "asymmetry": 0.0, "Vzz_axis": "along c", "isotope": "67Zn", "quadrupole_coupling_size_MHz": 6.7, "highest_NQR_line_MHz": 2.01}, "Zn2": {"Vzz_1e21_V_per_m2": 0.26, "asymmetry": 0.0, "Vzz_axis": "along c", "isotope": "67Zn", "quadrupole_coupling_size_MHz": 0.775, "highest_NQR_line_MHz": 0.233}, "Zn3": {"Vzz_1e21_V_per_m2": 1.2, "asymmetry": 0.65, "Vzz_axis": "at right angles to c", "isotope": "67Zn", "quadrupole_coupling_size_MHz": 3.55, "highest_NQR_line_MHz": 0.994}}}, "ground_state": {"method": "r²SCAN", "program": "our DFT code", "energy_above_hull_meV_per_atom": 61, "magnetic_order": "none"}, "notes_on_the_results": {"notes": ["At Zn2, a coarser mesh of k-points changes the gradient by 21%.", "At Ni and Ag, a coarser mesh of k-points may change the gradient by up to a quarter, or by 0.04 × 10²¹ V/m² where it is small."]}, "run_times": {"this_property": ["Our DFT code, r²SCAN single point with electric field gradients (8 atoms, 3,584 k-points): 17 s on 16 vCPUs (AMD EPYC).", "Our DFT code, r²SCAN single point with electric field gradients (8 atoms, 1,690 k-points): 37 s on 4 vCPUs (Intel Xeon).", "Together these used 7.0 vCPU-minutes."]}}